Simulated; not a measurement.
{"subject": "Diffusion of one Mg adatom at a close-packed step of Al(100)", "series": ["Adatoms at a close-packed step of Al(100), in which the adatom changes", "Mg adatoms at a close-packed step of metals' fcc (100) faces, in which the substrate's metal changes"], "substrate": "The cell has Al₈₀ and one adatom, in 11.28 × 12.93 Å at 84°, and is 23.8 Å high. It was cut from the fcc crystal (a = 3.990 Å in r²SCAN+rVV10), with close-packed rows along x, and its lowest 40 atoms are held. The slab is the vicinal (9 1 1) face, whose straight steps have no kinks and lie only four or five rows apart. The clean slab was relaxed in each semilocal method, also from one random shake, which found nothing lower by over 0.02 eV. No other reconstruction was tried, whatever the real face does.", "method": {"r²SCAN+rVV10": "Plane-wave PAW in the DFT code, with a cutoff of 450 eV (the middle of a smooth one), 3 × 3 k-points centred on Γ, Gaussian smearing of 0.15 eV extrapolated to zero, and a dipole correction. Spin is collinear, with a free moment. Each site and saddle is converged to 0.03 eV/Å on DFT's own forces, and each saddle's DFT curvature along its path is negative or nearly zero, unless a doubt says otherwise. Forces had an SCF tolerance of 1e-6 eV an atom, which is looser than the default. Each energy had the default, and the program's search for lower electronic states.", "PBEsol": "Converged in the same way at its own lattice constant (+0.6%), with a cutoff of 420 eV. Its points began at r²SCAN+rVV10's, and it had no search of its own for other sites or paths.", "RPBE": "Converged in the same way at its own lattice constant (+1.9%), with a cutoff of 420 eV. Its points began at r²SCAN+rVV10's, and it had no search of its own for other sites or paths.", "search": "The learned potential PET-MAD-S v1.6.0, corrected to this case's 36 r²SCAN+rVV10 points, proposed the structures. From 20 unlike places it found 4 sites and traced 6 paths between sites, and 1 exchange with one surface atom, of which DFT followed the lowest if it came within about 0.6 eV of the hops. Every energy here is DFT's, but which sites a saddle joins, and the stability of each point in other directions, rest on that corrected potential.", "left_out": "The energies have no zero-point or thermal part, and no spin–orbit coupling. The cell is neutral, and the surface has no defects but those named."}, "known_errors": ["Against 5 measured barriers along steps, r²SCAN+rVV10's median error is 35% (0.27 eV), and against 10 measured Ehrlich–Schwoebel barriers it is 0.15 eV (120% of their mean size), with 0.68 eV the worst. PBEsol's are 39% and 136%, and RPBE's 30% and 98%. Always guessing the median measured value would err by 18% and 0.05 eV (44%), so both miss our marks. It was noticed afterwards that one measured descent probably counts from a trap at the step's brink. Counted so, r²SCAN+rVV10's median error falls to 0.10 eV (85%), which still misses. Real steps have kinks, at which descent can be easier. On flat faces, mostly of metals, r²SCAN+rVV10's barriers have a median error of 26% against 87 measurements, which misses our mark of 20%.", "Against 26 measured adsorption energies of metal atoms, nearly all on metals, r²SCAN+rVV10's median error is 26% (0.53 eV; always guessing the measured median gives 15%), and it binds too strongly in 21. That misses our mark of 10%.", "A harder search from other starts, begun on another potential, was made for 7 random cases of this sort (1 slower one had not ended, and may do worse). It changed none of 27 barriers by over 0.03 eV, and 1 more had a value in only one of the searches. Rearranged structures are only met by chance, and it met one over 0.1 eV below the usual search's lowest in none of those cases.", "In 4 random cases at steps, one more layer with a finer k-mesh and more vacuum changed barriers by a mean of 0.02 eV (4% of their mean size) and at most 0.05 eV, and adsorption energies by a mean of 0.01 eV (1% or less of their mean size) and at most 0.01 eV. It changed one case's Ehrlich–Schwoebel barriers by more, from +0.09 to -0.06 eV by a hop, and from -0.07 to -0.16 by exchange. Wider terraces weren't tried. "], "meanings": "An adsorption energy is from the clean slab and the free atom, and is negative where the atom binds. The terrace's hop runs along the step, between the first and second rows behind the edge's own. A barrier for descending counts from the lowest site at the brink, or from the terrace's if the brink has none. An Ehrlich–Schwoebel barrier is the descent's saddle less that of the terrace's hop. In an exchange the adatom takes the place of an atom of the edge, and pushes it out to the step's foot. Exchange on the terrace and along the foot isn't covered, though on some (100) faces it is the terrace's easier move.", "energies_eV": {"barrier for hopping on the terrace": {"r²SCAN+rVV10": 0.446, "PBEsol": 0.413, "RPBE": 0.393}, "barrier for hopping along the step's foot": {"r²SCAN+rVV10": 0.22, "PBEsol": 0.193, "RPBE": 0.187}, "barrier for descending by a hop": {"r²SCAN+rVV10": 0.611, "PBEsol": 0.585, "RPBE": 0.497}, "Ehrlich–Schwoebel barrier, by a hop": {"r²SCAN+rVV10": 0.15, "PBEsol": 0.167, "RPBE": 0.095}, "barrier for descending by exchange": {"r²SCAN+rVV10": 0.538, "PBEsol": 0.477, "RPBE": 0.426}, "Ehrlich–Schwoebel barrier, by exchange": {"r²SCAN+rVV10": 0.077, "PBEsol": 0.059, "RPBE": 0.024}, "energy at the step's foot, from the terrace": {"r²SCAN+rVV10": -0.291, "PBEsol": -0.291, "RPBE": -0.238}, "adsorption energy at the step's foot": {"r²SCAN+rVV10": -1.776, "PBEsol": -1.694, "RPBE": -1.258}}, "agreement_between_methods": ["The barrier for hopping along the step's foot spans 0.033 eV among these 3 methods, or 16% of their mean size.", "The adsorption energy at the step's foot spans 0.518 eV among these 3 methods, or 33% of their mean size.", "Of descent by a hop and descent by exchange, descent by exchange is lower in r²SCAN+rVV10, PBEsol and RPBE.", "They agree on the sign of each energy that more than one of them gives."], "rates_per_second": {"about": "At 25, 100, 250 and 400 °C, for crossing one copy of that saddle from the site that its barrier counts from, by transition-state theory with no tunnelling or recrossing. Every method takes r²SCAN+rVV10's prefactors, which treat the adatom alone, on a held slab, as a quantum harmonic oscillator. The prefactors haven't been checked against measurements, and an error of 0.1 eV in a barrier changes a rate 49-fold at 25 °C and 5.6-fold at 400 °C.", "hopping on the terrace": {"prefactor": "7.9e12, 7.8e12, 7.7e12, 7.6e12 (from vibrations of 4.9, 5.0 and 6.2 THz at the site, and 3.7 and 5.5 THz across the saddle)", "r²SCAN+rVV10": "2.3e5, 7.4e6, 3.9e8, 3.5e9", "PBEsol": "8.3e5, 2.1e7, 8.1e8, 6.2e9", "RPBE": "1.8e6, 3.8e7, 1.3e9, 8.7e9", "fastest_over_slowest": "7.9, 5.2, 3.2, 2.5"}, "hopping along the step's foot": {"prefactor": "4.6e12, 4.6e12, 4.5e12, 4.5e12 (from vibrations of 4.0, 5.6 and 6.1 THz at the site, and 5.0 and 6.1 THz across the saddle)", "r²SCAN+rVV10": "8.8e8, 4.9e9, 3.5e10, 1.0e11", "PBEsol": "2.5e9, 1.1e10, 6.3e10, 1.6e11", "RPBE": "3.2e9, 1.4e10, 7.2e10, 1.8e11", "fastest_over_slowest": "3.6, 2.8, 2.1, 1.8"}, "descending by a hop": {"prefactor": "9.5e12, 9.3e12, 9.1e12, 9.1e12 (from vibrations of 5.1, 5.2 and 6.4 THz at the site, and 3.7 and 5.2 THz across the saddle)", "r²SCAN+rVV10": "4.5e2, 5.2e4, 1.2e7, 2.4e8", "PBEsol": "1.2e3, 1.2e5, 2.1e7, 3.8e8", "RPBE": "3.8e4, 1.8e6, 1.5e8, 1.7e9", "fastest_over_slowest": "85, 35, 13, 7.1"}, "descending by exchange": {"prefactor": "7.9e12, 7.8e12, 7.7e12, 7.6e12 (assumed to be that for hopping on the terrace, so these rates may be tenfold off or more)", "r²SCAN+rVV10": "6.4e3, 4.2e5, 5.0e7, 7.1e8", "PBEsol": "6.8e4, 2.8e6, 1.9e8, 2.0e9", "RPBE": "5.0e5, 1.4e7, 6.0e8, 4.9e9", "fastest_over_slowest": "78, 33, 12, 6.9"}}, "sites_and_saddles_in_r²SCAN+rVV10": {"terrace site": {"nearest_neighbours_A": "4 Al at 2.80", "distance_beyond_the_edge's_row_A": -4.13, "height_over_the_edge's_row_A": 1.86, "most_displaced_atom_of_the_slab": "Al, by 0.12 Å", "adatom's_Hirshfeld_moment_muB": 0.0, "change_in_the_work_function_eV": -0.48, "atoms_around_the_adatom_A": "Mg 0.00 0.00 0.00; Al 1.48 1.74 -1.61; Al -1.48 -1.16 -2.07; Al 1.48 -1.17 -2.07; Al -1.49 1.74 -1.61; Al 0.00 0.60 -3.77"}, "saddle on the terrace": {"energy_over_the_terrace_site_eV": 0.446, "nearest_neighbours_A": "1 Al at 2.77, 1 Al at 2.78", "distance_beyond_the_edge's_row_A": -4.15, "height_over_the_edge's_row_A": 2.26, "most_displaced_atom_of_the_slab": "Al, by 0.15 Å", "adatom's_Hirshfeld_moment_muB": 0.46, "cell's_moment_muB": 0.56, "change_in_the_work_function_eV": -0.34, "adatom's_rough_share_of_the_motion_along_the_path": 0.95, "atoms_around_the_adatom_A": "Mg 0.00 0.00 0.00; Al 0.00 -1.10 -2.54; Al 0.00 1.86 -2.07; Al -2.81 -1.02 -2.41; Al 2.81 1.73 -1.96; Al 2.82 -1.02 -2.41; Al -2.81 1.73 -1.96"}, "site at the brink": {"energy_over_the_terrace_site_eV": -0.015, "nearest_neighbours_A": "4 Al at 2.78", "distance_beyond_the_edge's_row_A": -1.3, "height_over_the_edge's_row_A": 1.81, "most_displaced_atom_of_the_slab": "Al, by 0.15 Å", "adatom's_Hirshfeld_moment_muB": 0.0, "change_in_the_work_function_eV": -0.56, "atoms_around_the_adatom_A": "Mg 0.00 0.00 0.00; Al 1.50 1.67 -1.63; Al -1.50 1.68 -1.63; Al -1.49 -1.21 -2.01; Al 1.49 -1.21 -2.01; Al 0.00 0.56 -3.73"}, "saddle of the descent by a hop": {"energy_over_the_terrace_site_eV": 0.596, "nearest_neighbours_A": "2 Al at 2.80", "distance_beyond_the_edge's_row_A": 0.72, "height_over_the_edge's_row_A": 2.2, "most_displaced_atom_of_the_slab": "Al, by 0.14 Å", "adatom's_Hirshfeld_moment_muB": 0.43, "cell's_moment_muB": 0.58, "change_in_the_work_function_eV": -0.45, "adatom's_rough_share_of_the_motion_along_the_path": 0.98, "atoms_around_the_adatom_A": "Mg 0.00 0.00 0.00; Al 1.55 -0.35 -2.31; Al -1.55 -0.35 -2.31; Al -0.01 1.44 -3.86; Al 1.41 -3.09 -2.68; Al -1.41 -3.09 -2.68"}, "saddle of the descent by exchange": {"energy_over_the_terrace_site_eV": 0.523, "nearest_neighbours_A": "1 Al at 2.71, 1 Al at 2.75, 1 Al at 2.76, 1 Al at 3.04", "distance_beyond_the_edge's_row_A": -0.76, "height_over_the_edge's_row_A": 1.28, "most_displaced_atom_of_the_slab": "Al, by 1.55 Å, with its neighbours 1 Al at 2.58, 1 Al at 2.74, 1 Mg at 2.75, 1 Al at 2.77 Å", "adatom's_Hirshfeld_moment_muB": 0.0, "change_in_the_work_function_eV": -0.33, "adatom's_rough_share_of_the_motion_along_the_path": 0.39, "atoms_around_the_adatom_A": "Mg 0.00 0.00 0.00; Al -0.90 -2.01 -1.57; Al -1.23 2.36 -0.68; Al 2.26 1.05 -1.18; Al 1.99 -1.73 -1.51; Al 0.59 -0.04 -3.26; Al -2.17 -0.02 -3.25; Al 0.59 2.75 -2.73; Al -3.61 1.08 -1.15"}, "site at the step's foot": {"energy_over_the_terrace_site_eV": -0.291, "nearest_neighbours_A": "1 Al at 2.85, 2 Al at 2.86, 1 Al at 2.87, 1 Al at 2.88", "distance_beyond_the_edge's_row_A": 2.91, "height_over_the_edge's_row_A": 0.05, "most_displaced_atom_of_the_slab": "Al, by 0.12 Å", "adatom's_Hirshfeld_moment_muB": 0.0, "change_in_the_work_function_eV": -0.28, "atoms_around_the_adatom_A": "Mg 0.00 0.00 0.00; Al 0.00 -2.81 -0.46; Al 1.46 -1.09 -2.20; Al -1.48 -1.09 -2.20; Al 1.46 1.75 -1.75; Al -1.47 1.75 -1.74; Al -0.01 0.67 -3.96; Al 2.84 -2.84 -0.51; Al -2.85 -2.84 -0.50"}, "saddle along the step's foot": {"energy_over_the_terrace_site_eV": -0.071, "nearest_neighbours_A": "1 Al at 2.74, 1 Al at 2.88, 1 Al at 2.93, 1 Al at 2.94", "distance_beyond_the_edge's_row_A": 2.62, "height_over_the_edge's_row_A": 0.35, "most_displaced_atom_of_the_slab": "Al, by 0.27 Å", "adatom's_Hirshfeld_moment_muB": 0.0, "change_in_the_work_function_eV": -0.26, "adatom's_rough_share_of_the_motion_along_the_path": 0.9, "atoms_around_the_adatom_A": "Mg 0.00 0.00 0.00; Al 0.01 -0.80 -2.62; Al 0.01 2.08 -2.00; Al -1.42 -2.46 -0.73; Al 1.43 -2.46 -0.73; Al -2.82 -0.69 -2.36; Al 2.83 -0.69 -2.36; Al -2.82 2.08 -2.00; Al 2.85 2.09 -2.00"}}, "clean_surface": {"work_function_eV": {"r²SCAN+rVV10": 4.39, "PBEsol": 4.31, "RPBE": 4.2}}, "free_atom": {"moment_muB": {"r²SCAN+rVV10": 0.0, "PBEsol": 0.0, "RPBE": 0.0}}, "run_times": ["r²SCAN+rVV10 relaxation of a bulk metal in the DFT code (1 atoms): 7 s on 8 vCPUs (AMD EPYC).", "r²SCAN+rVV10 relaxation of a clean slab (80 atoms): 227 s on 16 vCPUs (Intel Xeon 6975P-C).", "search for sites and paths on the learned potential PET-MAD-S v1.6.0 (81 atoms): 214 s on 8 vCPUs (Intel Xeon).", "r²SCAN+rVV10 single points that steer the search in the DFT code, 5 runs (81 atoms): 11 to 20 s each on one H100.", "search for sites and paths on the learned potential PET-MAD-S v1.6.0, corrected to the DFT points so far, 3 runs (81 atoms): 243 to 555 s each on 8 vCPUs (AMD EPYC, Intel Xeon).", "r²SCAN+rVV10 points that settle a minimum, and its search for lower states, in the DFT code, 3 runs (81 atoms): 23 to 33 s each on one H100.", "r²SCAN+rVV10 points that settle a saddle, and its search for lower states, in the DFT code, 5 runs (81 atoms): 31 to 86 s each on one H100.", "r²SCAN+rVV10 single point of a clean slab, with the search for lower states, in the DFT code (80 atoms): 194 s on 16 vCPUs (Intel Xeon).", "r²SCAN+rVV10 states of a free atom in the DFT code (1 atoms): 36 s on 8 vCPUs (AMD EPYC).", "r²SCAN+rVV10 single points for the adatom's vibrations in the DFT code, 6 runs (81 atoms): 19 to 30 s each on one H100.", "PBEsol relaxation of a bulk metal in the DFT code (1 atoms): 5 s on 8 vCPUs (AMD EPYC).", "PBEsol relaxation of a clean slab, 2 runs (80 atoms): 22 to 77 s each on 16 vCPUs (Intel Xeon).", "PBEsol single point of a clean slab, with the search for lower states, in the DFT code (80 atoms): 128 s on 16 vCPUs (Intel Xeon).", "PBEsol states of a free atom in the DFT code (1 atoms): 6 s on 8 vCPUs (AMD EPYC).", "PBEsol points that settle a minimum, and its search for lower states, in the DFT code, 3 runs (81 atoms): 21 to 22 s each on one H100.", "PBEsol points that settle a saddle, and its search for lower states, in the DFT code, 4 runs (81 atoms): 25 to 36 s each on one H100.", "RPBE relaxation of a bulk metal in the DFT code (1 atoms): 6 s on 8 vCPUs (AMD EPYC).", "RPBE relaxation of a clean slab, 2 runs (80 atoms): 27 to 114 s each on 16 vCPUs (Intel Xeon, Intel Xeon 6975P-C).", "RPBE single point of a clean slab, with the search for lower states, in the DFT code (80 atoms): 258 s on 16 vCPUs (AMD EPYC 9755).", "RPBE states of a free atom in the DFT code (1 atoms): 7 s on 8 vCPUs (AMD EPYC).", "RPBE points that settle a minimum, and its search for lower states, in the DFT code, 3 runs (81 atoms): 23 to 27 s each on one H100.", "RPBE points that settle a saddle, and its search for lower states, in the DFT code, 4 runs (81 atoms): 27 to 34 s each on one H100."]}